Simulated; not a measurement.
{"material": "amorphous Hf₇₂Sr₁₈Mg₁₀ oxide", "family": "amorphous high-κ oxides", "design": {"base": "Hf", "second": "Sr", "second_percent": 18, "third": "Mg", "third_percent": 10, "fourth": null, "fourth_percent": 0, "nitrogen": 0}, "nominal_atomic_percent": {"Hf": 26.47, "Mg": 3.68, "O": 63.24, "Sr": 6.62}, "method": "One cell of this glass, which learned potentials quenched from the melt and DFT then relaxed. One cell's values scatter about the glass's. Springs kept the hot anions from pairing. So fast a quench leaves more disorder than a real glass has, and the composition may really crystallise or unmix. VASP then calculated the cells in r²SCAN+rVV10 at one k-point, without spin. A cell counts as relaxed if no force is over 0.15 eV/Å. A learned potential proposes how the ions follow a strain or a field, and directions in which it slides are pinned. That can leave one cell's modulus a fifth too high. The moduli are Voigt's averages, an upper bound. Neighbours are counted within 1.32 times the cation's usual distance to its three nearest anions, and their means are over the cations. The mean bond length averages each kind of bond's median. The formation energy is from the elements' crystals and molecules, whose runs had their own cutoff and k-meshes, with no correction. The electrons' responses are plain r²SCAN's. The spectrum is of independent electrons on a finer mesh, with the empty bands raised by HSE06's shift. Tauc's line is fitted where α is 30,000 to 200,000 per cm, and no gap is given where it ends well below the cells' lowest transitions. The index is at 633 nm, from ε∞ in a finite field, with that spectrum's dispersion.", "check_against_measurements": {"summary": "Against measurements on dense films and bulk glasses of oxides and oxynitrides, this method's mean error, and its root-mean-square error in a change, were: density 1% low and 5% (45 cases); Young's modulus 18% low and 21% (29 cases); index 1% high and 3% (34 cases); dielectric constant κ 3% low and 37% (76 cases); Tauc gap 13% low and 23% (31 cases, and 1 with no value). Over amorphous materials of all sorts, they were 1% high and 2% for 50 bond lengths, and 1% high and 13% for 53 coordination numbers. No formation energy or thermal conductivity was compared.", "properties": {"density": {"bar": "met", "least_change_taken_as_resolved": "12%"}, "Young's modulus": {"bar": "missed, with an error in a change of 21% (23% among films), against a bar of 11% and 64% for predicting no change", "least_change_taken_as_resolved": "26%"}, "refractive index": {"bar": "missed, with an error in a change of 4.1% among films, against a bar of 3.5% and 19% for predicting no change", "least_change_taken_as_resolved": "7%"}, "dielectric constant κ": {"bar": "missed, with an error in a change of 37% (45% among films), against a bar of 15% and 90% for predicting no change", "least_change_taken_as_resolved": "57%"}, "Tauc gap": {"bar": "missed, with an error in a change of 23%, against a bar of 9% and 39% for predicting no change", "least_change_taken_as_resolved": "26%"}, "mean bond length": {"bar": "missed, with an error in a change of 2.7% among films, against a bar of 2% and 22% for predicting no change", "least_change_taken_as_resolved": "4%"}, "mean coordination number": {"bar": "missed, with an error in a change of 13% (15% among films), against a bar of 10% and 69% for predicting no change", "least_change_taken_as_resolved": "17%"}}}, "atoms_in_the_cell": {"Hf": 27, "Mg": 4, "O": 64, "Sr": 6}, "density_g_per_cm3": 8.217, "youngs_modulus_gpa": 121.056, "mean_coordination": 6.297, "mean_bond_length_angstrom": 2.187, "formation_energy_ev_per_atom": -3.633, "static_dielectric_constant": 20.619, "refractive_index": 2.007, "tauc_gap_ev": 5.493, "bulk_modulus_gpa": 117.766, "shear_modulus_gpa": 45.555, "electronic_dielectric_constant": 3.917, "hse06_gap_between_levels_at_gamma_ev": 5.327, "failures": [], "structure_from_the_learned_potential": {"cubic_cell_side_angstrom": 10.955, "positions_angstrom": {"Hf": [[8.206, 3.876, 4.017], [4.617, 4.115, 4.533], [8.438, 0.466, 8.824], [0.269, 0.219, 0.117], [2.585, 6.437, 5.544], [6.001, 9.586, 9.15], [10.924, 1.847, 3.256], [9.146, 8.292, 9.831], [2.896, 0.669, 9.078], [10.093, 5.144, 0.992], [3.908, 9.286, 6.133], [3.602, 9.69, 1.033], [8.616, 5.998, 7.168], [10.174, 6.587, 3.977], [1.813, 9.701, 3.538], [5.312, 6.401, 7.382], [7.097, 3.952, 9.712], [2.844, 2.249, 1.794], [7.033, 9.534, 1.253], [8.551, 2.19, 1.061], [10.757, 3.2, 9.361], [2.687, 5.955, 1.907], [5.668, 6.788, 0.157], [2.753, 1.807, 5.675], [9.655, 9.679, 2.898], [5.836, 2.303, 7.195], [0.635, 3.916, 6.333]], "Mg": [[5.453, 1.223, 10.881], [0.518, 7.843, 1.232], [5.917, 4.074, 1.746], [8.971, 2.42, 6.59]], "O": [[1.041, 1.499, 9.487], [9.82, 3.32, 2.196], [3.06, 6.322, 7.425], [5.426, 9.953, 5.175], [9.614, 1.449, 10.286], [2.174, 10.265, 10.599], [4.501, 7.346, 5.578], [2.607, 3.972, 5.648], [5.259, 4.656, 6.371], [7.471, 2.462, 2.779], [0.266, 8.248, 3.343], [4.549, 5.576, 1.271], [6.332, 4.784, 3.662], [7.34, 2.862, 5.658], [7.219, 10.914, 10.542], [0.516, 5.958, 2.322], [8.857, 5.51, 5.241], [5.322, 10.74, 1.393], [9.689, 7.292, 8.162], [4.67, 0.017, 9.621], [0.923, 1.887, 6.453], [2.921, 0.126, 2.404], [7.853, 2.449, 8.405], [7.156, 5.412, 8.347], [6.658, 2.653, 0.367], [10.235, 9.966, 9.634], [5.397, 3.227, 8.921], [0.522, 4.36, 10.688], [0.561, 9.816, 1.623], [6.061, 7.942, 1.857], [2.163, 7.147, 0.388], [6.454, 0.413, 7.72], [9.293, 0.522, 7.021], [7.091, 7.186, 6.549], [1.285, 3.968, 8.178], [0.569, 5.844, 5.409], [4.963, 8.571, 7.796], [0.894, 1.714, 1.377], [3.693, 1.746, 7.537], [10.947, 10.88, 4.113], [7.63, 10.148, 3.075], [2.106, 8.412, 5.309], [4.806, 6.185, 9.37], [2.712, 10.814, 5.123], [2.41, 4.119, 1.375], [9.018, 8.987, 1.103], [9.802, 4.059, 7.52], [6.945, 5.265, 0.324], [3.402, 5.651, 3.838], [10.032, 2.983, 4.826], [3.544, 1.94, 10.879], [3.028, 8.444, 2.515], [9.018, 3.827, 10.622], [4.763, 2.212, 5.32], [8.898, 5.621, 2.724], [10.113, 6.9, 0.034], [9.605, 0.664, 1.915], [4.669, 8.626, 10.587], [7.956, 9.44, 8.415], [7.148, 8.158, 10.368], [2.605, 10.074, 7.771], [1.847, 2.242, 3.759], [4.545, 2.93, 2.754], [8.976, 8.228, 4.336]], "Sr": [[5.746, 0.804, 3.582], [3.166, 4.256, 9.716], [7.641, 9.674, 6.027], [0.428, 10.392, 6.666], [6.562, 7.214, 4.071], [2.695, 7.956, 9.181]]}}, "structure_relaxed_by_dft": {"cubic_cell_side_angstrom": 10.932, "positions_angstrom": {"Hf": [[8.19, 3.866, 3.988], [4.614, 4.095, 4.508], [8.401, 0.482, 8.802], [0.28, 0.215, 0.105], [2.583, 6.395, 5.547], [5.982, 9.562, 9.125], [10.894, 1.837, 3.238], [9.129, 8.286, 9.816], [2.899, 0.684, 9.071], [10.067, 5.128, 0.984], [3.891, 9.256, 6.129], [3.595, 9.649, 1.046], [8.61, 5.994, 7.146], [10.148, 6.567, 3.967], [1.805, 9.669, 3.543], [5.315, 6.378, 7.374], [7.068, 3.957, 9.69], [2.833, 2.238, 1.796], [7.018, 9.523, 1.25], [8.533, 2.177, 1.035], [10.735, 3.198, 9.332], [2.681, 5.952, 1.923], [5.663, 6.776, 0.171], [2.744, 1.801, 5.66], [9.641, 9.658, 2.886], [5.8, 2.316, 7.184], [0.615, 3.902, 6.302]], "Mg": [[5.435, 1.221, 10.869], [0.518, 7.824, 1.227], [5.91, 4.062, 1.739], [8.934, 2.426, 6.568]], "O": [[1.043, 1.497, 9.46], [9.792, 3.309, 2.183], [3.063, 6.287, 7.43], [5.421, 9.925, 5.18], [9.602, 1.453, 10.246], [2.178, 10.249, 10.583], [4.487, 7.314, 5.58], [2.594, 3.973, 5.622], [5.256, 4.628, 6.357], [7.456, 2.446, 2.759], [0.259, 8.224, 3.322], [4.539, 5.546, 1.259], [6.324, 4.775, 3.647], [7.309, 2.843, 5.622], [7.219, 10.913, 10.537], [0.521, 5.939, 2.319], [8.828, 5.485, 5.222], [5.312, 10.722, 1.395], [9.687, 7.276, 8.151], [4.67, 0.021, 9.596], [0.917, 1.877, 6.442], [2.914, 0.111, 2.403], [7.801, 2.459, 8.38], [7.151, 5.408, 8.318], [6.636, 2.656, 0.358], [10.244, 9.935, 9.608], [5.36, 3.248, 8.908], [0.532, 4.354, 10.665], [0.576, 9.796, 1.622], [6.016, 7.945, 1.86], [2.173, 7.142, 0.388], [6.434, 0.407, 7.721], [9.272, 0.541, 7.01], [7.083, 7.187, 6.533], [1.274, 3.961, 8.147], [0.561, 5.844, 5.407], [4.943, 8.534, 7.788], [0.89, 1.709, 1.367], [3.689, 1.745, 7.518], [10.931, 10.856, 4.094], [7.624, 10.133, 3.071], [2.095, 8.38, 5.306], [4.82, 6.175, 9.36], [2.707, 10.788, 5.118], [2.405, 4.109, 1.392], [9.009, 8.98, 1.084], [9.766, 4.055, 7.503], [6.965, 5.272, 0.333], [3.414, 5.643, 3.831], [10.015, 2.981, 4.815], [3.526, 1.934, 10.85], [3.021, 8.396, 2.53], [9.0, 3.821, 10.583], [4.744, 2.199, 5.304], [8.875, 5.606, 2.707], [10.092, 6.888, 0.034], [9.587, 0.656, 1.897], [4.66, 8.612, 10.562], [7.945, 9.427, 8.405], [7.133, 8.149, 10.356], [2.613, 10.053, 7.757], [1.84, 2.236, 3.751], [4.546, 2.907, 2.745], [8.957, 8.206, 4.336]], "Sr": [[5.747, 0.797, 3.587], [3.123, 4.292, 9.714], [7.643, 9.652, 6.01], [0.425, 10.373, 6.677], [6.525, 7.202, 4.064], [2.685, 7.944, 9.159]]}}, "run_times": ["melt and quench on the learned potential PET-MAD-S 1.6 (with VASP's single points, to correct its pressure), 6 runs (98 to 103 atoms): 6,300 to 7,279 s each on 4 vCPUs (AMD EPYC, Intel Xeon).", "r²SCAN+rVV10 relaxation in VASP, 6 runs (98 to 103 atoms): 279 to 2,348 s each on 16 vCPUs (AMD EPYC, Intel Xeon).", "r²SCAN response to a field in VASP, 4 runs (98 to 103 atoms): 1,001 to 2,096 s each on 16 vCPUs (AMD EPYC, Intel Xeon).", "r²SCAN+rVV10 force constants in VASP, 4 runs (98 to 103 atoms): 573 to 1,293 s each on 16 vCPUs (AMD EPYC, Intel Xeon).", "r²SCAN+rVV10 elastic constants in VASP, 6 runs (98 to 103 atoms): 918 to 2,451 s each on 16 vCPUs (AMD EPYC, Intel Xeon).", "HSE06 levels in VASP, 4 runs (98 to 103 atoms): 235 to 294 s each on 16 vCPUs (AMD EPYC, Intel Xeon).", "r²SCAN optical spectrum in VASP, 4 runs (98 to 103 atoms): 636 to 1,238 s each on 16 vCPUs (AMD EPYC, Intel Xeon)."]}